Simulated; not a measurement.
{"formula": "Bi2Cu2ZrO4S2", "space_group": "I4/mmm", "property": "orbital make-up of the electronic states", "method": {"name": "r²SCAN, with Löwdin's projections of the states", "program": "our DFT code", "known_error": "In our tests on 61 crystals, our DFT code and VASP agreed within 0.05 eV on a centre and 1 point on a share nine times in ten, but another choice of orbitals often changes a share by 10 to 60% of itself, and typically moves a centre by 0.1 eV, or by 0.3 for an early metal's d and 0.7 for a metal's p."}, "notes": ["Our DFT code projects the states on free atoms' orbitals, made orthogonal by Löwdin's method, and our own script averages over energy, so counts and shares are approximate.", "A shell's centre is the mean energy of the middle 80% of its filled states, over all its element's atoms, and its marks are the means around their 10% and 90% points. Its count includes its share of the bonds, so a formally empty shell has one too.", "What a shell has below the lowest energy that is counted, as in the 2s bands of N, O and F, is left out, so its count can be short.", "Energies are from the valence-band top, and states are counted down to −12 eV, or −17 for Bi 6s. A shell may have gaps between its marks, so its centre is a mean and needn't be a level. Weight in a distant band can pull a mark far out, and the centre too.", "The shares of the highest filled and the lowest empty state are means over any states that are degenerate with them. Those within 0.3 eV can differ, since a flatter band nearby can outweigh that state.", "The rest of the states lies in shells that aren't named, such as most elements' outer s, or in no orbital, as between the atoms. Most metals' empty p shells aren't projected on, so their neighbours' counts and shares take in part of that weight.", "These states are calculated without spin–orbit coupling, which would split Bi 6p, and could mix or swap the make-up of the band edges.", "The remaining notes are on the crystal's structure and ground state.", "r²SCAN binds monovalent Cu in oxides too weakly against divalent Cu and the metal, by about 0.1 eV for each Cu atom in our test against measurement. So it makes Cu₂O unstable against CuO and Cu, though the real one is stable.", "The ground state's two gaps alone don't show whether spin–orbit coupling has inverted the bands.", "r²SCAN puts Cu's and Ag's filled d levels too high, so such a compound's gap is typically 0.8 to 1.5 eV too narrow, and can close.", "With spin–orbit coupling a gap in r²SCAN is usually too narrow, unless the bands are inverted, so it needn't be nearer the real one than the gap without."], "values": {"filled_shells": {"Bi 6s": {"electrons_per_atom": 1.8, "centre_eV": -10.11, "lower_mark_eV": -12.0, "upper_mark_eV": -3.2}, "Bi 6p": {"electrons_per_atom": 1.4, "centre_eV": -5.44, "lower_mark_eV": -7.1, "upper_mark_eV": -2.2}, "Cu 3d": {"electrons_per_atom": 9.8, "centre_eV": -2.15, "lower_mark_eV": -4.0, "upper_mark_eV": -0.8}, "Zr 4d": {"electrons_per_atom": 1.6, "centre_eV": -5.59, "lower_mark_eV": -7.2, "upper_mark_eV": -3.5}, "O 2p": {"electrons_per_atom": 4.9, "centre_eV": -4.78, "lower_mark_eV": -7.2, "upper_mark_eV": -3.0}, "S 3p": {"electrons_per_atom": 4.9, "centre_eV": -3.84, "lower_mark_eV": -6.3, "upper_mark_eV": -0.7}}, "shares_within_0.3_eV_of_the_valence_band_top_percent": {"S 3p": 45, "Cu 3d": 44, "Bi 6p": 4, "O 2p": 3, "Bi 6s": 2, "Zr 4d": 1, "the rest": 2}, "shares_within_0.3_eV_of_the_conduction_band_bottom_percent": {"Bi 6p": 51, "Zr 4d": 16, "S 3p": 5, "O 2p": 2, "Bi 6s": 2, "Cu 3d": 1, "the rest": 22}, "shares_of_the_highest_filled_state_percent": {"S 3p": 47, "Cu 3d": 41, "O 2p": 4, "Bi 6s": 4, "Bi 6p": 1, "the rest": 2}, "shares_of_the_lowest_empty_state_percent": {"Bi 6p": 55, "Zr 4d": 15, "S 3p": 2, "Bi 6s": 2, "O 2p": 1, "the rest": 24}}, "structure": {"cell": {"a": 3.74, "c": 22.87}, "sites": [["Bi", "4e", 0, 0, 0.3878], ["Cu", "4d", 0, 0.5, 0.25], ["Zr", "2a", 0, 0, 0], ["O", "8g", 0, 0.5, 0.0546], ["S", "4e", 0, 0, 0.1852]], "relaxed_in": "r²SCAN", "starting_structure": "a calculated one from the Alexandria database"}, "ground_state": {"method": "r²SCAN", "program": "our DFT code", "energy_above_hull_meV_per_atom": 40, "magnetic_order": "none"}, "run_times": {"this_property": ["Our DFT code, r²SCAN single point with density of states (11 atoms, 8×8×8 k-mesh, 15×15×15 k-mesh for the density of states): 23 s on 16 vCPUs (AMD EPYC)."]}}